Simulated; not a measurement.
{"formula": "Ba9Ge4O", "space_group": "I4/m", "property": "lattice thermal conductivity", "of": {"temperature_K": 600}, "method": {"name": "the phonons' Boltzmann equation with three-phonon, four-phonon and isotope scattering, and wave-like tunnelling between branches, on forces from r²SCAN", "program": "The DFT code, phono3py 4.13 and FourPhonon 1.3, with our own scripts for the force constants", "known_error": "In our tests near 300 K, some in PBEsol, crystals that were too anharmonic for this method or had imaginary modes came out at 0.3 to 4 times the measured value."}, "notes": ["The crystal is taken as perfectly ordered, and any mixing of its elements on one kind of site, as in a solid solution, would usually lower the conductivity, and greatly if their masses differ widely.", "An element's sites are numbered in the order in which the structure lists them.", "Wavevectors q are in the reciprocal axes of the conventional cell."], "caution": "Some of these results are doubtful; see the notes after them.", "structure": {"cell": {"a": 13.491, "c": 5.591}, "sites": [["Ba", "2a", 0, 0, 0], ["Ba", "8h", 0.1204, 0.3543, 0], ["Ba", "8h", 0.3289, 0.607, 0], ["Ge", "8h", 0.0993, 0.7559, 0], ["O", "2b", 0, 0, 0.5]], "relaxed_in": "r²SCAN", "starting_structure": "a calculated one, made by putting other elements into a structure from the Materials Project or the Crystallography Open Database and relaxing it with the learned potential PET-OMat"}, "values": {"conductivity_W_per_m_K": null}, "ground_state": {"method": "r²SCAN", "program": "dft", "energy_above_hull_meV_per_atom": 31, "magnetic_order": "none"}, "notes_on_the_results": {"notes": ["The conductivity isn't settled, since at 600 K the calculated widths of its phonons are on average 15.3% of their frequencies, counting none as over 100%, and we trust this perturbation theory only up to 8%. Without four-phonon scattering, whose calculated rates are unsure once they are so high, the mean width would be 9.3%. The fitted force constants give no imaginary phonon.", "The solution itself came to 0.34 W/(m K), as a mean over directions. That and the figures below may be far off, and count as no values. In our tests, crystals that were too anharmonic mostly came out at 0.4 to 0.9 times their measured conductivities, but CuI at 4 times. The force constants were fitted to the forces in 100 randomly displaced supercells, with Born charges found by perturbation theory with r²SCAN.", "By direction, the solution came to 0.30 W/(m K) in the plane of a and b, and 0.43 along c.", "The heat capacity is 1.13 MJ/(m³ K). In displacements as large as classical thermal motion's, the cubic forces are 28% of the harmonic ones. The strongest bonds set that figure, which says little of a loosely held atom. Over all the modes, most of which carry little heat, the phonons' widths are on average 15.3% of their frequencies, and would be 9.3% without four-phonon scattering. Four-phonon collisions make 22% of the scattering of those that carry the heat.", "Half of the heat is carried by phonons below 20 cm⁻¹, and nine tenths below 88, in a spectrum that reaches 265 and whose widest gap runs from 138 to 172. Half is carried by free paths of over 7.6 nm, in modes that hold 0.43% of the heat capacity. Half is carried by phonons that are faster than 1.5 km/s, and half by those that live longer than 4.5 ps. These medians follow whichever modes still carry the heat, so more scattering can raise them.", "By frequency, in steps of 20 cm⁻¹ from zero, the shares of the heat are 51, 22, 7, 7, 5, 2 and 1%, with 4% above 140. By branch, counted from the lowest at each wavevector, the first 6 carry 20, 30, 17, 3, 2 and 2%, and the other 36 together 26%.", "These are the 8 modes with the largest shares of the heat on this mesh of 550 wavevectors, each with its number of equivalent wavevectors, its frequency, speed and lifetime, and their joint share: branch 2 at q = (1/5, 0, 0), ×4, 9 cm⁻¹, 1.8 km/s, 39 ps, 7.9%; branch 3 at q = (1/5, 0, 0), ×4, 14 cm⁻¹, 2.7 km/s, 13 ps, 6.3%; branch 2 at q = (1/5, 0, 1/11), ×8, 13 cm⁻¹, 1.7 km/s, 12 ps, 3.7%; branch 2 at q = (0, 0, 1/11), ×2, 10 cm⁻¹, 1.8 km/s, 29 ps, 3.4%; branch 1 at q = (0, 0, 1/11), ×2, 10 cm⁻¹, 1.8 km/s, 29 ps, 3.4%; branch 3 at q = (1/5, 0, 1/11), ×8, 23 cm⁻¹, 2.9 km/s, 3.1 ps, 3.1%; branch 2 at q = (1/5, 1/5, 0), ×4, 12 cm⁻¹, 1.6 km/s, 21 ps, 3.0%; branch 1 at q = (1/5, 0, 1/11), ×8, 12 cm⁻¹, 1.5 km/s, 10 ps, 2.9%. The modes nearest Γ also stand for the longer waves that the mesh misses, so their shares, and those of the lowest frequencies, depend on the mesh. The four-phonon rates are sampled at random, so the lifetime and share of a mode that is scattered mostly that way can be far off.", "It would be 17% higher without four-phonon scattering, the same with one isotope of each element, and the same by relaxation times. Tunnelling between modes gives 53% of it, or 0.18 W/(m K), which is left out of the shares of the heat above. Our own correction for the longest sound waves, which phono3py's mesh samples poorly, gives 8% of the conductivity. In grains of 100 nm, whose walls scatter every phonon, it is 0.32 W/(m K), or 94% as much. Of the heat in those grains, tunnelling aside, half is carried below 23 cm⁻¹ and nine tenths below 94, and the lowest three branches carry 61%. With the bulk crystal's tunnelling, the conductivity within such a grain is 0.28 W/(m K) along a, 0.28 along b and 0.40 along c. Tunnelling isn't calculated again for the mean values without four-phonon scattering, with one isotope of each element and in grains, but is held at 0.18 W/(m K).", "By the fitted force constants, the lowest optical mode at Γ is 32 cm⁻¹, moving the atoms mostly along c, with 82% of its kinetic energy on Ba (61% on Ba3 and 21% on Ba2) and 18% on Ge; and the lowest mode of the waves that double the cell, at q = (1/2, 0, 1/2), is 20 cm⁻¹, with 97% of its kinetic energy on Ba (43% on Ba2 and 42% on Ba3). Under 40 cm⁻¹ the fit can be off by tens of cm⁻¹, and can hide a weak instability.", "At 600 K its phonons are strongly damped. Heat then also shifts their frequencies, which is left out, and can change the value by a third or more.", "A separate calculation of its harmonic spectrum, by frozen waves, found no imaginary mode at its own wavevectors.", "The remaining notes are on the crystal's structure and ground state.", "In r²SCAN, a gap as narrow as this crystal's is often half the real one, or less."]}, "run_times": {"this_property": ["Drawing of randomly displaced supercells: 2 s on 4 vCPUs (AMD EPYC).", "r²SCAN single point, 104 runs: from 16 s (42 atoms, 2×2×2 k-mesh) to 3.1 min (70 atoms, 32 k-points) on 16 vCPUs, summing to 94 min.", "r²SCAN DFPT permittivity and Born charges with their ground state (14 atoms, 81 k-points, further k-points of its own for the field's response): 1.9 min on 16 vCPUs (AMD EPYC).", "phono3py and FourPhonon, phonon Boltzmann transport with three-phonon scattering and randomly sampled four-phonon processes, after a fit of force constants to given forces (14 atoms, 550 three-phonon q-points): 4.4 min on 16 vCPUs (Intel Xeon).", "Together these used 27 vCPU-hours."]}}